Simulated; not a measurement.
{"series": "Mg through sheets with one chalcogen vacancy in the upper face", "what_changes": "the sheet", "about": "These values are gathered from the members' own records, and the series may have further members that aren't given here. A pair of members is compared in the methods that have both. The methods disagree on it if two put it in opposite orders, each by more than any stated margin, and it's otherwise too close to tell if one is within that margin. Signs are counted likewise. A percentage is null where the mean size is within the margin. Agreement between methods doesn't show that they're right.", "quantities": [{"quantity": "the barrier for one neutral atom to pass through, from where it lands on the upper face (0 where it falls into the opening; a low one can hide a deep trap, as it leaves out the energy to get away), in eV", "methods_and_checks": ["Plane-wave PAW DFT in our DFT code, on a neutral, free-standing sheet. r²SCAN+rVV10 (in TaS₂ and NbS₂, rev-vdW-DF2) relaxed the minima and paths, which the learned potential PET-MAD-S 1.6 proposed, and the other functionals are single points at its structures. The barriers are unchecked, as we found no measured one for a metal's passage through a known opening. Against related measurements, mostly on supported sheets or bulk crystals, r²SCAN+rVV10 missed two of our marks. Taking a top under the free atom's energy plus 0.3 eV as passable, it gave 4 of 5 reported outcomes (3 of them inferred with DFT's help), but not the only one that was blocked, Au at bilayer silica. For K on graphene it gave a binding 46% (0.46 eV) stronger, and a height just over 7% lower, than those on graphite, against marks of 25% and 7%. It met our marks on 6 bond lengths in graphene's holes (1.2% off on average; 4 are EXAFS fits of N-doped carbon powders) and on adatoms' sites and magnetism (5 of 6 right, but not Co's site). The search can miss a lower path or minimum. A second one, with other random starts and twice the effort, moved 5 of 58 random cases' barriers by over 0.1 eV: one down by 0.4 eV (53%), and four up by 8 to 14%. Another learned potential led DFT to a barrier over 0.1 eV lower in 2 of 27 (by 4 to 5%), and to such a deeper minimum in 1 of 28 (by 7% of its binding). Cells about twice as large moved 10 barriers by 0.05 eV on average (1.5% of their mean, but 45% of the smallest), and their binding energies by up to 7%, though the cases that depend most on the k-mesh weren't among them. In 4 cases VASP, on the same structures, differed by up to 0.02 eV in the barrier (at most 8%) and up to 0.13 eV in the binding energy (29% of that one)."], "members": [{"member": "monolayer 1H-MoSe₂", "note": "In r²SCAN+rVV10 the cell's moment is 2 μB at the upper landing and 0 at the top, so the barrier assumes that the spin changes freely on the way.", "r²SCAN+rVV10": 4.17, "HSE06+rVV10": 4.25, "rev-vdW-DF2": 4.22, "RPBE": 4.19}, {"member": "monolayer 1H-MoTe₂", "note": "In r²SCAN+rVV10 the cell's moment is 2 μB at the upper landing and 0 at the top, so the barrier assumes that the spin changes freely on the way.", "r²SCAN+rVV10": 3.1, "HSE06+rVV10": 3.34, "rev-vdW-DF2": 2.97, "RPBE": 2.96}, {"member": "monolayer 1H-NbS₂", "rev-vdW-DF2": 2.32, "RPBE": 2.09}, {"member": "monolayer 1H-TaS₂", "rev-vdW-DF2": 2.75, "r²SCAN+rVV10": 2.63, "RPBE": 2.61}, {"member": "monolayer 1H-WSe₂", "note": "The top is a crossing of two electronic states, and not a smooth saddle. Other functionals would put that crossing elsewhere, so their single points there are probably too low.", "r²SCAN+rVV10": 4.47, "HSE06+rVV10": 4.55, "rev-vdW-DF2": 4.49, "RPBE": 4.61}, {"member": "monolayer 1T-HfSe₂", "note": "The finer k-mesh moved r²SCAN+rVV10's barrier from 2.34 to 2.69 eV, so it probably depends on the cell's size too. On that mesh the guest leaves a band partly filled, which at this coverage costs an energy that a lone atom wouldn't pay.", "r²SCAN+rVV10": 2.69, "HSE06+rVV10": 2.76, "rev-vdW-DF2": 2.38, "RPBE": 2.4}, {"member": "monolayer 1T-HfS₂", "note": "In r²SCAN+rVV10 the cell's moment is 2 μB at the upper landing and 0 at the top, so the barrier assumes that the spin changes freely on the way. The finer k-mesh moved r²SCAN+rVV10's barrier from 2.91 to 3.22 eV, so it probably depends on the cell's size too. On that mesh the guest leaves a band partly filled, which at this coverage costs an energy that a lone atom wouldn't pay.", "r²SCAN+rVV10": 3.22, "HSE06+rVV10": 3.26, "rev-vdW-DF2": 2.9, "RPBE": 2.91}, {"member": "monolayer 1T-PtSe₂", "note": "In r²SCAN+rVV10 the cell's moment is 2 μB at the upper landing and 0 at the top, so the barrier assumes that the spin changes freely on the way. In r²SCAN+rVV10 the opening holds the atom 1.8 eV more tightly than the perfect sheet does, so getting away costs more than passing.", "r²SCAN+rVV10": 1.5, "HSE06+rVV10": 1.71, "rev-vdW-DF2": 1.32, "RPBE": 1.09}, {"member": "monolayer 1T-SnS₂", "note": "A trap lies on the path, out of which the atom has to climb about 2.0 eV in r²SCAN+rVV10, more than the barrier from above. On the way from below the atom meets a trap, out of which it has to climb about 2.4 eV in r²SCAN+rVV10, more than the barrier from that side.", "r²SCAN+rVV10": 0.67, "HSE06+rVV10": 0.78, "rev-vdW-DF2": 0.59, "RPBE": 0.54}, {"member": "monolayer 1T-TiS₂", "note": "A trap lies on the path, out of which the atom has to climb about 2.2 eV in r²SCAN+rVV10, more than the barrier from above. In r²SCAN+rVV10 the cell's moment is 2 μB at the upper landing and 4 at the top, so the barrier assumes that the spin changes freely on the way.", "r²SCAN+rVV10": 1.6, "HSE06+rVV10": 1.53, "rev-vdW-DF2": 1.62, "RPBE": 1.49}, {"member": "monolayer 1T-ZrS₂", "r²SCAN+rVV10": 2.26, "HSE06+rVV10": 2.2, "rev-vdW-DF2": 2.05, "RPBE": 2.1}, {"member": "monolayer GaS", "note": "A trap lies on the path, out of which the atom has to climb about 1.7 eV in r²SCAN+rVV10, more than the barrier from above. On the way from below the atom meets a trap, out of which it has to climb about 1.9 eV in r²SCAN+rVV10, more than the barrier from that side.", "r²SCAN+rVV10": 1.15, "HSE06+rVV10": 1.13, "rev-vdW-DF2": 1.28, "RPBE": 1.45}, {"member": "monolayer GaSe", "note": "A trap lies on the path, out of which the atom has to climb about 1.9 eV in r²SCAN+rVV10, more than the barrier from above. On the way from below the atom meets a trap, out of which it has to climb about 2.0 eV in r²SCAN+rVV10, more than the barrier from that side. The finer k-mesh moved r²SCAN+rVV10's binding energy from 0.73 to 0.95 eV, so it probably depends on the cell's size too.", "r²SCAN+rVV10": 0.71, "HSE06+rVV10": 0.72, "rev-vdW-DF2": 0.62, "RPBE": 0.57}, {"member": "monolayer InSe", "note": "A trap lies on the path, out of which the atom has to climb about 1.4 eV in r²SCAN+rVV10, more than the barrier from above. On the way from below the atom meets a trap, out of which it has to climb about 1.0 eV in r²SCAN+rVV10, more than the barrier from that side. In r²SCAN+rVV10 the opening holds the atom 1.2 eV more tightly than the perfect sheet does, so getting away costs more than passing.", "r²SCAN+rVV10": 0.8, "HSE06+rVV10": 0.78, "rev-vdW-DF2": 0.64, "RPBE": 0.71}]}, {"quantity": "the atom's binding energy in the deepest minimum that was found at the opening with the sheet's atoms in their places, from the free atom (positive where it binds), in eV", "methods_and_checks": ["Plane-wave PAW DFT in our DFT code, on a neutral, free-standing sheet. r²SCAN+rVV10 (in TaS₂ and NbS₂, rev-vdW-DF2) relaxed the minima and paths, which the learned potential PET-MAD-S 1.6 proposed, and the other functionals are single points at its structures. The barriers are unchecked, as we found no measured one for a metal's passage through a known opening. Against related measurements, mostly on supported sheets or bulk crystals, r²SCAN+rVV10 missed two of our marks. Taking a top under the free atom's energy plus 0.3 eV as passable, it gave 4 of 5 reported outcomes (3 of them inferred with DFT's help), but not the only one that was blocked, Au at bilayer silica. For K on graphene it gave a binding 46% (0.46 eV) stronger, and a height just over 7% lower, than those on graphite, against marks of 25% and 7%. It met our marks on 6 bond lengths in graphene's holes (1.2% off on average; 4 are EXAFS fits of N-doped carbon powders) and on adatoms' sites and magnetism (5 of 6 right, but not Co's site). The search can miss a lower path or minimum. A second one, with other random starts and twice the effort, moved 5 of 58 random cases' barriers by over 0.1 eV: one down by 0.4 eV (53%), and four up by 8 to 14%. Another learned potential led DFT to a barrier over 0.1 eV lower in 2 of 27 (by 4 to 5%), and to such a deeper minimum in 1 of 28 (by 7% of its binding). Cells about twice as large moved 10 barriers by 0.05 eV on average (1.5% of their mean, but 45% of the smallest), and their binding energies by up to 7%, though the cases that depend most on the k-mesh weren't among them. In 4 cases VASP, on the same structures, differed by up to 0.02 eV in the barrier (at most 8%) and up to 0.13 eV in the binding energy (29% of that one)."], "members": [{"member": "monolayer 1H-MoSe₂", "r²SCAN+rVV10": 2.04, "HSE06+rVV10": 2.3, "rev-vdW-DF2": 1.45, "RPBE": 1.14}, {"member": "monolayer 1H-MoTe₂", "r²SCAN+rVV10": 2.35, "HSE06+rVV10": 2.68, "rev-vdW-DF2": 1.76, "RPBE": 1.48}, {"member": "monolayer 1H-NbS₂", "note": "In rev-vdW-DF2 a minimum away from the opening lies 0.3 eV deeper.", "rev-vdW-DF2": 2.12, "r²SCAN+rVV10": 2.48, "RPBE": 1.81}, {"member": "monolayer 1H-TaS₂", "rev-vdW-DF2": 1.94, "r²SCAN+rVV10": 2.22, "RPBE": 1.66}, {"member": "monolayer 1H-WSe₂", "note": "The top is a crossing of two electronic states, and not a smooth saddle. Other functionals would put that crossing elsewhere, so their single points there are probably too low.", "r²SCAN+rVV10": 1.5, "HSE06+rVV10": 1.64, "rev-vdW-DF2": 0.95, "RPBE": 0.62}, {"member": "monolayer 1T-HfSe₂", "note": "The finer k-mesh moved r²SCAN+rVV10's barrier from 2.34 to 2.69 eV, so it probably depends on the cell's size too. On that mesh the guest leaves a band partly filled, which at this coverage costs an energy that a lone atom wouldn't pay.", "r²SCAN+rVV10": 1.69, "HSE06+rVV10": 1.7, "rev-vdW-DF2": 1.38, "RPBE": 1.12}, {"member": "monolayer 1T-HfS₂", "note": "The finer k-mesh moved r²SCAN+rVV10's barrier from 2.91 to 3.22 eV, so it probably depends on the cell's size too. On that mesh the guest leaves a band partly filled, which at this coverage costs an energy that a lone atom wouldn't pay.", "r²SCAN+rVV10": 1.77, "HSE06+rVV10": 1.75, "rev-vdW-DF2": 1.44, "RPBE": 1.16}, {"member": "monolayer 1T-PtSe₂", "r²SCAN+rVV10": 2.77, "HSE06+rVV10": 2.81, "rev-vdW-DF2": 2.16, "RPBE": 1.69}, {"member": "monolayer 1T-SnS₂", "note": "In r²SCAN+rVV10 a minimum with an atom of the sheet out of its place lies 1.1 eV deeper.", "r²SCAN+rVV10": 3.0, "HSE06+rVV10": 2.84, "rev-vdW-DF2": 2.71, "RPBE": 2.33}, {"member": "monolayer 1T-TiS₂", "note": "In r²SCAN+rVV10 a minimum away from the opening lies 0.13 eV deeper.", "r²SCAN+rVV10": 2.64, "HSE06+rVV10": 2.39, "rev-vdW-DF2": 2.16, "RPBE": 1.88}, {"member": "monolayer 1T-ZrS₂", "note": "In r²SCAN+rVV10 a minimum away from the opening lies 0.15 eV deeper.", "r²SCAN+rVV10": 1.81, "HSE06+rVV10": 1.72, "rev-vdW-DF2": 1.45, "RPBE": 1.15}, {"member": "monolayer GaS", "note": "In r²SCAN+rVV10 a minimum with an atom of the sheet out of its place lies 0.77 eV deeper.", "r²SCAN+rVV10": 1.05, "HSE06+rVV10": 0.92, "rev-vdW-DF2": 0.57, "RPBE": 0.26}, {"member": "monolayer GaSe", "note": "In r²SCAN+rVV10 a minimum with an atom of the sheet out of its place lies 1.32 eV deeper. The finer k-mesh moved r²SCAN+rVV10's binding energy from 0.73 to 0.95 eV, so it probably depends on the cell's size too.", "r²SCAN+rVV10": 0.95, "HSE06+rVV10": 0.86, "rev-vdW-DF2": 0.56, "RPBE": 0.18}, {"member": "monolayer InSe", "note": "In r²SCAN+rVV10 a minimum with an atom of the sheet out of its place lies 0.97 eV deeper. In its deepest minimum the guest has opened a bond of the sheet, and pushed one In 1.9 Å from its site. That minimum still counts, as each atom keeps at least half of its bonds.", "r²SCAN+rVV10": 1.41, "HSE06+rVV10": 1.24, "rev-vdW-DF2": 1.17, "RPBE": 0.8}], "agreement": {"margin": 0.1, "all methods": {"on_each_member's_sign": {"agree": 14, "disagree": 0}, "on_each_pair's_order": {"agree": 73, "disagree": 5, "too_close_to_tell": 13}}, "rev-vdW-DF2 against r²SCAN+rVV10": {"on_each_member's_sign": {"agree": 14, "disagree": 0}, "on_each_pair's_order": {"agree": 79, "disagree": 1, "too_close_to_tell": 11}, "mean_difference": -0.419, "mean_absolute_difference_as_percent_of_the_mean_size": 21.2, "mean_absolute_difference_in_changes_between_members_as_percent_of_their_mean_size": 20.1}, "RPBE against r²SCAN+rVV10": {"on_each_member's_sign": {"agree": 14, "disagree": 0}, "on_each_pair's_order": {"agree": 78, "disagree": 3, "too_close_to_tell": 10}, "mean_difference": -0.743, "mean_absolute_difference_as_percent_of_the_mean_size": 37.6, "mean_absolute_difference_in_changes_between_members_as_percent_of_their_mean_size": 22.9}, "HSE06+rVV10 against r²SCAN+rVV10": {"on_each_member's_sign": {"agree": 12, "disagree": 0}, "on_each_pair's_order": {"agree": 56, "disagree": 1, "too_close_to_tell": 9}, "mean_difference": -0.0108, "mean_absolute_difference_as_percent_of_the_mean_size": 7.4, "mean_absolute_difference_in_changes_between_members_as_percent_of_their_mean_size": 26.1}}}]}